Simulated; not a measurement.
{"formula": "Bi2O3", "space_group": "P2_1/c", "property": "point defect", "of": {"defect": "interstitial O"}, "method": {"name": "DD-RSH-CAM supercell at one k-point, with the atoms held where r²SCAN left them after a search in PBEsol, and corrected for its size", "program": "VASP 6.6.1, with our DFT code for the band gap and the permittivities, and pydefect 0.10.1 for the correction", "known_error": "This sort of defect wasn't checked systematically, but donors' levels deeper than 0.1 eV were 0.4 eV from measured ones on average, and anion vacancies' 0.2 eV."}, "notes": ["Charges from +2 to −2 were calculated, in a supercell of 60 atoms whose images lie 10.1 Å apart. There, at one mean-value k-point, away from Γ, VASP relaxed 19 defect structures with PBEsol, and then, with r²SCAN, the best at each charge that the defect held. A relaxation stops, often at its first step in the second functional, once it is predicted to gain under 4 meV more in the first or 8 meV in the second, and that gain is counted. One that runs out of steps may have up to 50 meV left. The size correction (after Kumagai and Oba) uses a static permittivity of 22 to 42 by axis.", "VASP then ran DD-RSH-CAM on six of the defect's structures and on the perfect cell, with the atoms held. Those are the states that were stable in r²SCAN or might become so, and the hybrid hasn't tested any other charge. The valence-band top is the perfect cell's highest level, moved by r²SCAN's step from its k-point to the true top, and the gap of 3.9 eV is DD-RSH-CAM's by our DFT code. These values leave out spin–orbit coupling, which narrows the ground state's gap by 0.28 eV. DD-RSH-CAM's share of exact exchange falls from 100% at short range to 17% at long range, which is the inverse of the crystal's electronic permittivity, and is half way between at 0.4 Å.", "Only its likeliest places were calculated, so a lower one may have been missed. Only the nearest neighbours are listed, so longer bonds may be left out.", "In our tests on nine oxides of Zn, Cd or main-group metals, DD-RSH-CAM's gap was always wider than the measured one, by 0.7 eV on average. So this gap may be too wide, and levels may lie nearer one edge or both than is given.", "The remaining notes are on the crystal's structure and ground state.", "With spin–orbit coupling a gap in r²SCAN is usually too narrow, so it needn't be nearer the real one than the gap without."], "caution": "Some of these results are doubtful; see the notes after them.", "values": {"host_band_gap_eV": 3.89, "stable_charges": [2, 0, -2], "transition_levels": [{"charges": "+2/0", "above_valence_band_eV": 1.05, "below_conduction_band_eV": 2.84}, {"charges": "0/-2", "above_valence_band_eV": 1.8, "below_conduction_band_eV": 2.09}]}, "structure": {"cell": {"a": 5.869, "b": 8.224, "c": 7.514, "beta": 112.92}, "sites": [["Bi", "4e", 0.0239, 0.1822, 0.3624], ["Bi", "4e", 0.4588, 0.5418, 0.723], ["O", "4e", 0.2321, 0.5287, 0.991], ["O", "4e", 0.265, 0.5478, 0.373], ["O", "4e", 0.2771, 0.1964, 0.2086]], "relaxed_in": "r²SCAN", "starting_structure": "a measured one from the Crystallography Open Database"}, "ground_state": {"method": "r²SCAN", "program": "our DFT code", "energy_above_hull_meV_per_atom": 0, "magnetic_order": "none"}, "notes_on_the_results": {"notes": ["As the Fermi level rises through the gap, the defect's charge goes from +2 to 0, then −2. (+2/0) lies 1.05 eV above the valence-band top and 2.84 eV below the conduction-band bottom. It takes more than one electron at once (negative U), and there the charge +1 lies 0.63 eV higher. (0/−2) lies 1.80 eV above the valence-band top and 2.09 eV below the conduction-band bottom. It takes more than one electron at once (negative U), and there the charge −1 lies 0.19 eV higher.", "Counting from the valence-band top, the study from r²SCAN's energies, in HSE06's gap of 3.4 eV, has (+2/0) at 0.91 eV; (0/−2) at 1.13 eV. That puts (+2/0) 2.46 eV and (0/−2) 2.24 eV below HSE06's conduction-band bottom.", "At a charge of −2, it has 2 Bi at 2.11 to 2.44 Å, and one O atom has moved 1.2 Å away from it. At a charge of 0, it has 1 O at 1.46 Å. At a charge of +2, it has 2 Bi at 2.05 to 2.09 Å.", "At a charge of 0, DD-RSH-CAM leaves a force of 1.5 eV/Å, net of any in the perfect cell, on an atom, so that state might gain up to some tenths of an eV by relaxing.", "The remaining notes are on the crystal's structure and ground state.", "Without spin–orbit coupling, a wide gap in r²SCAN of an oxide of Bi is typically within about 10% of the measured edge of absorption."]}, "run_times": {"this_property": ["Our DFT code, r²SCAN DFPT permittivity and Born charges with their ground state (20 atoms, 48 k-points, 48-point k-mesh for the density and further k-points of its own for the field's response): 25 s on 16 vCPUs (AMD EPYC).", "Our DFT code, RPA@r²SCAN dielectric matrix at one q-point with its ground state (20 atoms, 2 k-points, 1,393 empty bands, 150 eV screening cutoff): 38 s on 16 vCPUs (AMD EPYC).", "Our DFT code, DD-RSH-CAM single point (20 atoms, 36 k-points): 1.9 min on 16 vCPUs (AMD EPYC).", "Our DFT code, DD-RSH-CAM's screened stand-in single point with band energies (20 atoms, 36 k-points, bands at 4 k-points): 2.7 min on 16 vCPUs (AMD EPYC).", "Our DFT code, r²SCAN single point (20 atoms, 36 k-points): 8 s on 4 vCPUs (Intel Xeon).", "Our DFT code, HSE06 single point with band energies (20 atoms, 36 k-points, bands at 4 k-points): 87 s on 16 vCPUs (AMD EPYC).", "Our DFT code, r²SCAN single point with band energies (20 atoms, 60 k-points, bands at 4 k-points): 14 s on 4 vCPUs (Intel Xeon).", "Our DFT code, r²SCAN DFPT Γ-point phonons, permittivity and Born charges with their ground state (20 atoms, 48 k-points, 48-point k-mesh for the density and further k-points of its own for the field's response): 55 s on 16 vCPUs (AMD EPYC).", "pydefect, finite-size charge corrections, 30 runs: 2 to 5 s each on 4 vCPUs (AMD EPYC), summing to 83 s.", "Its runs, timed or not, include those on the perfect crystal, and the semilocal search for the defect's structures."]}}